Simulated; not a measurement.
{"formula": "CsRb2Pb2F7", "space_group": "C2/m", "property": "relaxed structure and formation energy", "method": {"name": "r²SCAN", "program": "dft", "known_error": "On oxides and halides in our tests, it missed measured formation enthalpies by 0.07 eV per atom and volumes by 1% on average. Its competing phases and elements may have used any of our builds. Put on one zero, their energies agreed within 0.13 meV per atom in nine of ten, but about one magnetic run in fifty ended in another state."}, "notes": ["A learned potential took the relaxation's first steps, and DFT finished it. No distortion of lower symmetry was looked for, except any that an order of spins or orbitals brings, so the crystal may be unstable against one.", "The values with spin–orbit coupling rest on a further run, with no atom moved. All the others leave it out. In our tests on four compounds of Pb, formation energies lay 0.12 eV per atom below measured enthalpies on average without the coupling, and 0.03 below with it.", "The hull is built from a list of measured and predicted phases of these elements, in the same method. Most of those were relaxed by a learned potential and then loosely by DFT, which in a few left the potential's cell as it was.", "Without spin–orbit coupling, which lowers free atoms of Tl, Pb, Bi and Po, the cohesive energy is too high.", "A label such as F1 counts that element's sites, in the structure's order.", "The formation energy is relative to bcc Cs, bcc Rb, fcc Pb and F₂ molecules.", "Our list of phases has no other structure of this formula, so none was compared.", "Without spin–orbit coupling, the gap in r²SCAN of a halide of Tl or Pb is typically about 10% too narrow.", "With spin–orbit coupling a gap in r²SCAN is usually too narrow, so it needn't be nearer the real one than the gap without."], "values": {"formation_energy_eV_per_atom": -2.702, "energy_above_hull_meV_per_atom": 36, "cohesive_energy_eV_per_atom": 3.87, "band_gap_eV": 3.9, "gap_is_direct": false, "least_direct_gap_eV": 4.06, "density_g_per_cm3": 5.17, "volume_Å3_per_atom": 22.8, "magnetic_order": "none", "formation_energy_with_spin_orbit_eV_per_atom": -2.643, "band_gap_with_spin_orbit_eV": 3.17, "least_direct_gap_with_spin_orbit_eV": 3.17, "dimensions_of_bonding": 3, "is_polar": false, "nearest_neighbours_Å": {"Pb–F": 2.32, "Rb–F": 2.67, "Cs–F": 3.25}, "neighbours": {"Cs": "12 F (4 at 3.25, 2 at 3.32 and 6 at 3.50 Å) [CsF₁₂ cuboctahedron]", "Rb": "8 F (4 at 2.67 to 2.92 and 4 at 3.35 to 3.55 Å) [1 more F at 3.84 Å]", "Pb": "6 F at 2.32 to 2.53 Å [PbF₆ octahedron, angles 81 to 104°]", "F1": "2 Pb at 2.44 Å (180° apart) and 4 Cs (2 at 3.32 and 2 at 3.50 Å)", "F2": "1 Pb at 2.37 Å and 4 Rb (1 at 2.67, 1 at 2.86 and 2 at 3.55 Å)", "F3": "2 Pb at 2.32 and 2.53 Å (168° apart), 2 Rb at 2.92 and 3.35 Å and 2 Cs at 3.25 and 3.50 Å"}, "shortest_distances_of_other_pairs_Å": {"Rb–Pb": 3.79}, "lowest_mixture_of_other_formulas": [{"formula": "CsPbF3", "space_group": "Pnma", "share_of_atoms": 0.417, "formation_energy_eV_per_atom": -2.709, "structure_is_by_analogy": true}, {"formula": "Rb3PbF5", "space_group": "Pnma", "share_of_atoms": 0.375, "formation_energy_eV_per_atom": -2.786, "structure_is_by_analogy": true}, {"formula": "RbPbF3", "space_group": "Pnma", "share_of_atoms": 0.208, "formation_energy_eV_per_atom": -2.706, "structure_is_by_analogy": true}], "energy_above_that_mixture_meV_per_atom": 36}, "structure": {"cell": {"a": 6.64, "b": 6.993, "c": 12.187, "beta": 104.79}, "sites": [["Cs", "2a", 0, 0, 0], ["Rb", "4i", 0.1518, 0, 0.3694], ["Pb", "4i", 0.4172, 0, 0.7935], ["F", "2b", 0, 0.5, 0], ["F", "4i", 0.2577, 0, 0.5959], ["F", "8j", 0.1555, 0.2153, 0.8002]], "relaxed_in": "r²SCAN", "before_relaxation": {"source": "a calculated one from the Alexandria database", "space_group": "C2/m", "cell": {"a": 6.92, "b": 6.896, "c": 12.544, "beta": 105.93}, "sites": [["Cs", "2a", 0, 0, 0], ["Rb", "4i", 0.1568, 0, 0.3733], ["Pb", "4i", 0.4034, 0, 0.7922], ["F", "2b", 0, 0.5, 0], ["F", "4i", 0.2682, 0, 0.5961], ["F", "8j", 0.1542, 0.2495, 0.7898]]}}, "notes_on_the_results": {"notes": ["Through its 6 F, Pb shares corners with 5 Pb (Pb–F–Pb 168 to 180°). That count leaves out Cs and Rb.", "The CsPbF₃ in the mixture lies 12 meV per atom below a measured form, which is in space group Pm-3m (COD 1525673).", "No moments survive from a start with parallel spins.", "The band gap is indirect, from the zone-boundary point k = (0, 1, 0) to Γ. The least direct gap lies at the zone-boundary point k = (0, 1, 0). Here k is in the reciprocal axes of the conventional cell."]}, "run_times": {"relaxation_and_ground_state": ["The learned potential PET-MAD, first guess at the structure, which DFT may not use (12 atoms): 13 s on 4 vCPUs (AMD EPYC).", "r²SCAN single point, 3 runs (12 atoms): from 8 s (24 k-points) to 23 s (147 k-points) on 4 vCPUs (Intel Xeon), summing to 50 s.", "r²SCAN relaxation (12 atoms, 48 k-points, 12 steps): 21 s on 16 vCPUs (Intel Xeon).", "r²SCAN single point with band energies (12 atoms, 48 k-points, bands at 94 k-points): 9 s on 16 vCPUs (Intel Xeon).", "r²SCAN single point with band energies (12 atoms, 48 k-points, bands at 10 k-points): 11 s on 4 vCPUs (Intel Xeon).", "r²SCAN+SOC single point with band energies, 2 runs (12 atoms, 24 k-points): 7 s (bands at 9 k-points) and 17 s (with a search for the band edges over many further k-points) on 16 vCPUs (Intel Xeon).", "Together these used 19 vCPU-minutes."]}}